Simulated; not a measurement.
{"series": "Permittivity and gap: anatase TiO₂ with 1 Be for Ti in 8 formula units, made neutral, in the lowest arrangement found, stress-free", "what_changes": "what makes it neutral", "about": "These values are gathered from the members' own records, and the series may have further members that aren't given here. A pair of members is compared in the methods that have both. The methods disagree on it if two put it in opposite orders, each by more than any stated margin, and it's otherwise too close to tell if one is within that margin. Signs are counted likewise. A percentage is null where the mean size is within the margin. Agreement between methods doesn't show that they're right.", "quantities": [{"quantity": "1000 over the mean static permittivity", "methods_and_checks": ["DFT in VASP at 0 K, in small ordered cells, from structures that the learned potential PET-MAD proposed. Each functional has its own relaxations. A ferroelectric cell's permittivity is that of one frozen domain. So a dopant or strain that makes it more polar can lower it here, and yet raise it at room temperature, by bringing the Curie point nearer. No such permittivity has a check against measurements. Of the checks against measurements that bear on such cells, r²SCAN+rVV10 passed 1 and missed 3, as the members' records say. It missed the check of changes with doping and alloying. A doped cell is one arrangement in one shape of cell, either of which can decide the sign of a change."], "members": [{"member": "1 O vacancy", "note": "The anatase cell is at the edge of what counts as that phase, since in r²SCAN+rVV10, PBEsol and the LDA its bonds or its shape have changed by more than the search itself allowed. Its own record lists a doubt.", "r²SCAN+rVV10": 35.1, "PBEsol": 34.6, "LDA": 35.9}, {"member": "1 W for Ti", "note": "As the cell repeats, its added Be and W atoms form endless sheets of sites under 4 Å apart. By formal charges, its ions' shifts give a polarisation in µC/cm² of 12.9 in r²SCAN+rVV10, 12.6 in PBEsol and 11.9 in the LDA. Its own record lists a doubt.", "r²SCAN+rVV10": 27.8, "PBEsol": 25.6, "LDA": 29.2}, {"member": "1 interstitial Be", "note": "As the cell repeats, its added Be atoms form endless rows of sites under 4 Å apart. By formal charges, its ions' shifts give a polarisation in µC/cm² of 19 in r²SCAN+rVV10, 18.4 in PBEsol and 17.7 in the LDA. Its own record lists a doubt.", "r²SCAN+rVV10": 23.3, "PBEsol": 21.4, "LDA": 25.4}, {"member": "2 F for O", "note": "By formal charges, its ions' shifts give a polarisation in µC/cm² of 17.5 in r²SCAN+rVV10, 17.5 in PBEsol and 17.1 in the LDA. Its own record lists a doubt.", "r²SCAN+rVV10": 27.7, "PBEsol": 25.4, "LDA": 29.6}, {"member": "2 Sb for Ti", "note": "By formal charges, its ions' shifts give a polarisation in µC/cm² of 15.4 in r²SCAN+rVV10, 15.3 in PBEsol and 15.1 in the LDA.", "r²SCAN+rVV10": 38.2, "PBEsol": 34.2, "LDA": 41.7}, {"member": "2 Ta for Ti", "note": "As the cell repeats, its added Ta and Be atoms form endless sheets of sites under 4 Å apart. By formal charges, its ions' shifts give a polarisation in µC/cm² of 10.2 in r²SCAN+rVV10, 9.8 in PBEsol and 9.3 in the LDA. Its own record lists a doubt.", "r²SCAN+rVV10": 26.8, "PBEsol": 24.2, "LDA": 28.8}, {"member": "2 interstitial H", "note": "By formal charges, its ions' shifts give a polarisation in µC/cm² of 13.8 in r²SCAN+rVV10, 13.5 in PBEsol and 12.8 in the LDA.", "r²SCAN+rVV10": 28.7, "PBEsol": 26.9, "LDA": 30.5}], "agreement": {"margin": 0.5, "all methods": {"on_each_member's_sign": {"agree": 7, "disagree": 0}, "on_each_pair's_order": {"agree": 18, "disagree": 0, "too_close_to_tell": 3}}, "PBEsol against r²SCAN+rVV10": {"on_each_member's_sign": {"agree": 7, "disagree": 0}, "on_each_pair's_order": {"agree": 19, "disagree": 0, "too_close_to_tell": 2}, "mean_difference": -2.19, "mean_absolute_difference_as_percent_of_the_mean_size": 7.4, "mean_absolute_difference_in_changes_between_members_as_percent_of_their_mean_size": 20.1}, "LDA against r²SCAN+rVV10": {"on_each_member's_sign": {"agree": 7, "disagree": 0}, "on_each_pair's_order": {"agree": 19, "disagree": 0, "too_close_to_tell": 2}, "mean_difference": 1.93, "mean_absolute_difference_as_percent_of_the_mean_size": 6.5, "mean_absolute_difference_in_changes_between_members_as_percent_of_their_mean_size": 15.6}}}, {"quantity": "the permittivity between fields of ±1 MV/cm along the most polarisable axis", "methods_and_checks": ["DFT in VASP at 0 K, in small ordered cells, from structures that the learned potential PET-MAD proposed. Each functional has its own relaxations. Of the checks against measurements that bear on such cells, r²SCAN+rVV10 passed none and missed 1, as the members' records say. A doped cell is one arrangement in one shape of cell, either of which can decide the sign of a change."], "members": [{"member": "1 O vacancy", "note": "The anatase cell is at the edge of what counts as that phase, since in r²SCAN+rVV10, PBEsol and the LDA its bonds or its shape have changed by more than the search itself allowed. Its own record lists a doubt.", "r²SCAN+rVV10": 32.0, "PBEsol": 32.2, "LDA": 30.2}, {"member": "1 W for Ti", "note": "As the cell repeats, its added Be and W atoms form endless sheets of sites under 4 Å apart. Its own record lists a doubt.", "r²SCAN+rVV10": 43.5, "PBEsol": 46.7, "LDA": 39.4}, {"member": "1 interstitial Be", "note": "As the cell repeats, its added Be atoms form endless rows of sites under 4 Å apart. Its own record lists a doubt.", "r²SCAN+rVV10": 54.9, "PBEsol": 59.6, "LDA": 49.0}, {"member": "2 F for O", "note": "Its own record lists a doubt.", "r²SCAN+rVV10": 48.7, "PBEsol": 52.5, "LDA": 42.9}, {"member": "2 Sb for Ti", "r²SCAN+rVV10": 38.8, "PBEsol": 45.1, "LDA": 33.9}, {"member": "2 Ta for Ti", "note": "As the cell repeats, its added Ta and Be atoms form endless sheets of sites under 4 Å apart. Its own record lists a doubt.", "r²SCAN+rVV10": 48.3, "PBEsol": 54.3, "LDA": 43.9}, {"member": "2 interstitial H", "r²SCAN+rVV10": 44.9, "PBEsol": 49.8, "LDA": 41.9}], "agreement": {"margin": 1.5, "all methods": {"on_each_member's_sign": {"agree": 7, "disagree": 0}, "on_each_pair's_order": {"agree": 18, "disagree": 0, "too_close_to_tell": 3}}, "PBEsol against r²SCAN+rVV10": {"on_each_member's_sign": {"agree": 7, "disagree": 0}, "on_each_pair's_order": {"agree": 19, "disagree": 0, "too_close_to_tell": 2}, "mean_difference": 4.16, "mean_absolute_difference_as_percent_of_the_mean_size": 9.4, "mean_absolute_difference_in_changes_between_members_as_percent_of_their_mean_size": 26.8}, "LDA against r²SCAN+rVV10": {"on_each_member's_sign": {"agree": 7, "disagree": 0}, "on_each_pair's_order": {"agree": 18, "disagree": 0, "too_close_to_tell": 3}, "mean_difference": -4.27, "mean_absolute_difference_as_percent_of_the_mean_size": 9.6, "mean_absolute_difference_in_changes_between_members_as_percent_of_their_mean_size": 20.0}}}, {"quantity": "the gap, in eV", "methods_and_checks": ["DFT in VASP at 0 K, in small ordered cells, from structures that the learned potential PET-MAD proposed. Each functional has its own relaxations, but for the hybrids and any G₀W₀, which are on the r²SCAN+rVV10 structures. Of the checks against measurements that bear on such cells, HSE06 passed 1 and missed none, as the members' records say. A doped cell is one arrangement in one shape of cell, either of which can decide the sign of a change."], "members": [{"member": "1 O vacancy", "note": "The anatase cell is at the edge of what counts as that phase, since in r²SCAN+rVV10, PBEsol and the LDA its bonds or its shape have changed by more than the search itself allowed. Its own record lists a doubt.", "r²SCAN+rVV10": 2.97, "PBEsol": 2.61, "LDA": 2.53, "HSE06": 4.18, "dielectric-dependent hybrid": 4.03}, {"member": "1 W for Ti", "note": "As the cell repeats, its added Be and W atoms form endless sheets of sites under 4 Å apart. Its own record lists a doubt.", "r²SCAN+rVV10": 2.57, "PBEsol": 2.17, "LDA": 2.15, "HSE06": 3.7, "dielectric-dependent hybrid": 3.67}, {"member": "1 interstitial Be", "note": "As the cell repeats, its added Be atoms form endless rows of sites under 4 Å apart. Its own record lists a doubt.", "r²SCAN+rVV10": 2.39, "PBEsol": 2.01, "LDA": 1.99, "HSE06": 3.5, "dielectric-dependent hybrid": 3.48}, {"member": "2 F for O", "note": "Its own record lists a doubt.", "r²SCAN+rVV10": 2.63, "PBEsol": 2.21, "LDA": 2.18, "HSE06": 3.8, "dielectric-dependent hybrid": 3.85}, {"member": "2 Sb for Ti", "r²SCAN+rVV10": 2.66, "PBEsol": 2.31, "LDA": 2.26, "HSE06": 3.84, "dielectric-dependent hybrid": 4.02}, {"member": "2 Ta for Ti", "note": "As the cell repeats, its added Ta and Be atoms form endless sheets of sites under 4 Å apart. Its own record lists a doubt.", "r²SCAN+rVV10": 2.65, "PBEsol": 2.24, "LDA": 2.25, "HSE06": 3.8, "dielectric-dependent hybrid": 3.82}, {"member": "2 interstitial H", "r²SCAN+rVV10": 2.74, "PBEsol": 2.34, "LDA": 2.34, "HSE06": 3.91, "dielectric-dependent hybrid": 3.88}], "agreement": {"margin": 0.02, "all methods": {"on_each_member's_sign": {"agree": 7, "disagree": 0}, "on_each_pair's_order": {"agree": 17, "disagree": 2, "too_close_to_tell": 2}}, "PBEsol against r²SCAN+rVV10": {"on_each_member's_sign": {"agree": 7, "disagree": 0}, "on_each_pair's_order": {"agree": 19, "disagree": 0, "too_close_to_tell": 2}, "mean_difference": -0.389, "mean_absolute_difference_as_percent_of_the_mean_size": 14.6, "mean_absolute_difference_in_changes_between_members_as_percent_of_their_mean_size": 15.6}, "LDA against r²SCAN+rVV10": {"on_each_member's_sign": {"agree": 7, "disagree": 0}, "on_each_pair's_order": {"agree": 19, "disagree": 0, "too_close_to_tell": 2}, "mean_difference": -0.416, "mean_absolute_difference_as_percent_of_the_mean_size": 15.6, "mean_absolute_difference_in_changes_between_members_as_percent_of_their_mean_size": 11.8}, "HSE06 against r²SCAN+rVV10": {"on_each_member's_sign": {"agree": 7, "disagree": 0}, "on_each_pair's_order": {"agree": 19, "disagree": 0, "too_close_to_tell": 2}, "mean_difference": 1.16, "mean_absolute_difference_as_percent_of_the_mean_size": 43.6, "mean_absolute_difference_in_changes_between_members_as_percent_of_their_mean_size": 19.9}, "dielectric-dependent hybrid against r²SCAN+rVV10": {"on_each_member's_sign": {"agree": 7, "disagree": 0}, "on_each_pair's_order": {"agree": 17, "disagree": 1, "too_close_to_tell": 3}, "mean_difference": 1.16, "mean_absolute_difference_as_percent_of_the_mean_size": 43.7, "mean_absolute_difference_in_changes_between_members_as_percent_of_their_mean_size": 58.3}}}]}